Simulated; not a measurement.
{"formula": "K8Na3Tl13", "space_group": "R-3m", "property": "band gap", "method": {"name": "HSE06, without phonons or spin–orbit coupling", "program": "dft", "known_error": "In our tests HSE06 closed several narrow gaps, of up to 0.3 eV, and an optical one of 0.75 eV. A zero can also be false where the real crystal has a lower symmetry."}, "structure": {"cell": {"a": 11.127, "c": 23.388}, "sites": [["K", "6c", 0, 0, 0.2398], ["K", "18h", 0.1334, 0.8666, 0.4143], ["Na", "9d", 0.5, 0, 0.5], ["Tl", "3a", 0, 0, 0], ["Tl", "18h", 0.1085, 0.8915, 0.1057], ["Tl", "18h", 0.165, 0.835, 0.6905]], "relaxed_in": "r²SCAN", "starting_structure": "a calculated one from the Materials Cloud three-dimensional crystals database, as copied in the data set Massive Atomic Diversity"}, "values": {"band_gap_eV": 0.0, "band_gap_with_spin_orbit_eV": null}, "measured": ["Measured: band gap 0 eV (metallic, no gap)."], "ground_state": {"method": "r²SCAN", "program": "dft", "energy_above_hull_meV_per_atom": 0, "band_gap_eV": 0.0, "band_gap_with_spin_orbit_eV": 0.0, "magnetic_order": "none"}, "notes_on_the_results": {"notes": ["HSE06 with spin–orbit coupling wasn't run, since so plain a metal would have no gap with it either."]}, "run_times": {"this_property": ["HSE06 single point with band energies (24 atoms, 3×3×3 k-mesh, bands at 5 k-points): 62 s on 32 vCPUs (AMD EPYC)."]}}